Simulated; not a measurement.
{"formula": "Ca10V3O12(PO4)3F2", "space_group": "P-6", "property": "surface energy and band edges", "of": {"face": "(1 0 -1 1)", "terminations": ["O, with half a plane of Ca at 0.57 Å, O at 0.91 Å, O at 1.12 Å and CaVO at 1.42 Å beneath it as cut", "O, with half a plane of Ca at 0.41 Å, O at 0.82 Å, O at 0.93 Å and CaOP at 1.26 Å beneath it as cut"]}, "method": {"name": "r²SCAN on a slab, with HSE06 for the band edges that are marked so", "program": "dft", "known_error": "In our tests on ten faces, ionisation energies were on average 0.4 eV off in HSE06 and 0.8 in r²SCAN, and up to 1.1 and 1.7 too low (MgO), and seven faces' affinities 0.3 and 0.4 eV off on average, and up to 0.9 and 1.2; the surface energy is untested."}, "notes": ["The band edges are the crystal's own, and leave out the face's states in the gap, which either side may hold.", "The cut isn't flat, but goes round some atoms.", "The slab's two sides differ, so its energy and stress are their means, and any pair of numbers is in the order of the terminations.", "The slab is bare and stoichiometric. A learned potential (PET-OMat) chose its cut and starting positions, from which r²SCAN relaxed it, with its middle held. A reconstruction may have been missed.", "The remaining notes are on the crystal's structure and ground state.", "In our tests on thirteen oxides of pentavalent V, the gap in r²SCAN was from 13% narrower than the measured one to 30% wider, and more often wider."], "caution": "Some of these results are doubtful; see the notes after them.", "structure": {"cell": {"a": 9.568, "c": 6.893}, "sites": [["Ca", "2g", 0, 0, 0.2507], ["Ca", "2h", "1/3", "2/3", 0.255], ["Ca", "3j", 0.4183, 0.0902, 0], ["Ca", "3k", 0.4203, 0.3217, 0.5], ["V", "3j", 0.0618, 0.6993, 0], ["P", "3k", 0.043, 0.3036, 0.5], ["O", "3j", 0.1826, 0.1577, 0], ["O", "3j", 0.1955, 0.4649, 0], ["O", "3k", 0.0731, 0.8657, 0.5], ["O", "3k", 0.1633, 0.4853, 0.5], ["O", "6l", -0.0023, 0.5746, 0.1947], ["O", "6l", 0.3185, 0.0682, 0.3204], ["F", "1e", "2/3", "1/3", 0], ["F", "1f", "2/3", "1/3", 0.5]], "relaxed_in": "r²SCAN", "starting_structure": "a calculated one from the Materials Project", "slab": {"atoms": 126, "thickness_A": 15.9, "surface_cell": {"a": 9.57, "b": 11.79, "gamma": 66.1}}}, "values": {"mean_surface_energy_J_per_m2": 0.84, "ionisation_energy_eV": [6.7, 6.58], "electron_affinity_eV": [2.5, 2.37], "ionisation_energy_hse06_eV": [7.5, 7.37], "electron_affinity_hse06_eV": [1.98, 1.85], "filled_surface_states_above_valence_top_eV": 0.42, "empty_surface_states_below_conduction_bottom_eV": 0.24, "mean_tensile_surface_stress_averaged_over_directions_N_per_m": 0.1, "outer_atoms_move_out_from_slab_middle_A": [{"O": 0.0}, {"O": -0.08}]}, "ground_state": {"method": "r²SCAN", "program": "dft", "energy_above_hull_meV_per_atom": 4, "magnetic_order": "none"}, "notes_on_the_results": {"notes": ["Relaxing forms new Ca–F bonds of 2.39 Å in place of severed ones.", "It moves F atoms by up to 1.3 Å, so the values are of a face that has rearranged, and may no longer end as it was cut.", "The cut breaks 13.6 Ca–O (2.31 to 2.64 Å) and 1.9 Ca–F (2.30 to 2.35 Å) bonds per nm², besides 1.9 Ca–O (3.06 Å) contacts, for the two new faces together."]}, "run_times": {"this_property": ["The learned potential PET-OMat, first guess at the structure, which DFT may not use (42 atoms): 11 s on 4 vCPUs (AMD EPYC).", "The learned potential PET-OMat, screening and relaxations of candidate slabs, 4 runs: from 2.7 min (at most 128 atoms, 1 face) to 14 min (at most 200 atoms, 7 faces) on 16 vCPUs (AMD EPYC), summing to 28 min.", "r²SCAN single point, 11 runs (cell with vacuum): from 15 s (84 atoms, 4 k-points) to 3.5 min (126 atoms, 9 k-points) on 16 vCPUs, summing to 15 min.", "r²SCAN single point, 3 runs (42 atoms): from 38 s (3×3×3 k-mesh) to 93 s (30 k-points) on 4 vCPUs (Intel Xeon), summing to 3.1 min.", "r²SCAN relaxation in a fixed cell, 6 runs (cell with vacuum): from 33 s (84 atoms, 4 k-points, 6 steps) to 3.5 min (126 atoms, 6 k-points, 10 steps) on 16 vCPUs (Intel Xeon), summing to 13 min.", "r²SCAN single point with band energies, 3 runs (126 atoms, cell with vacuum): from 1.8 min (9 k-points, bands at 6 k-points) to 7.1 min (9 k-points, bands at 17 k-points) on 16 vCPUs (Intel Xeon), summing to 13 min.", "r²SCAN single point with band energies, 2 runs (42 atoms, bands at 1 k-point): 26 s (12 k-points) and 38 s (3×3×3 k-mesh) on 4 vCPUs (Intel Xeon).", "HSE06 single point with band energies (42 atoms, 12 k-points, bands at 4 k-points): 91 s on 16 vCPUs (Intel Xeon).", "HSE06 single point, 2 runs (84 atoms, 4 k-points, cell with vacuum): 2.9 to 4.2 min each on 16 vCPUs (Intel Xeon).", "Together these used 21 vCPU-hours.", "These runs were for 3 cuts of its faces together."]}}